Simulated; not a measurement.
{"formula": "HgS", "space_group": "F-43m", "property": "plasma frequency and Fermi velocity", "method": {"name": "r²SCAN+rVV10", "program": "The DFT code and BoltzTraP2 26.3.1", "known_error": "In our tests on 28 metals, its plasma frequencies missed the measured ones by 13% in the median and were mostly too high, most of all in the magnets Fe and FeSn, at 1.7 and 2.6 times the measured."}, "notes": ["The remaining notes are on the crystal's structure and ground state.", "A real form can lie above another if it is made at high pressure or temperature. DFT can also misrank two forms, as r²SCAN puts rutile above anatase, and hcp Co above bcc."], "caution": "Some of these results are doubtful; see the notes after them.", "structure": {"cell": {"a": 5.895}, "sites": [["Hg", "4a", 0, 0, 0], ["S", "4c", 0.25, 0.25, 0.25]], "relaxed_in": "r²SCAN+rVV10", "starting_structure": "a measured one from the Crystallography Open Database"}, "values": {"plasma_frequency_eV": null, "rms_fermi_velocity_1e5_m_per_s": null, "resistivity_times_mean_free_path_1e-16_ohm_m2": null}, "ground_state": {"method": "r²SCAN+rVV10", "program": "dft", "energy_above_hull_meV_per_atom": 42, "magnetic_order": "none"}, "notes_on_the_results": {"notes": ["BoltzTraP2 interpolated the bands from 328 irreducible k-points. The sums over the Fermi surface are at 300 K, without spin–orbit coupling. The plasma frequency is Drude's, unscreened. All electrons are taken to have one mean free path λ, which isn't calculated. Correlations that make electrons heavier are left out. The figures below failed a check, so they are only a guide, and aren't given as values.", "The plasma frequency is 0.20 eV in all directions. The root-mean-square velocity is 3.88 × 10⁵ m/s.", "The resistivity times λ is 6200 × 10⁻¹⁶ Ω m² in all directions. A product of over 999 isn't given as a value, since it is only rough, and the k-mesh's noise can make it far too low.", "With under 0.02 states per eV and atom at the Fermi level the sums are unsure, since the k-meshes may miss or misjudge such small pockets of carriers. The valence and conduction bands overlap by next to nothing, if at all, so the number of carriers depends strongly on the temperature.", "The remaining notes are on the crystal's structure and ground state.", "The crystal lies 42 meV per atom above another structure of this formula, a measured one (COD 9012082) in space group P3_221.", "The ground state's bands, in r²SCAN+rVV10, touch or overlap only slightly, and that functional can close a real gap."]}, "run_times": {"this_property": ["r²SCAN+rVV10 single point with band energies, 5 runs (2 atoms, 1,024 k-points): from 3 s (bands at 56 k-points) to 15 s (bands at 328 k-points) on 4 vCPUs, summing to 36 s.", "BoltzTraP2, band interpolation and Boltzmann transport, 3 runs (2 atoms, 4 bands): from 5 s (145 irreducible k-points) to 7 s (328 irreducible k-points) on 4 vCPUs (AMD EPYC), summing to 18 s.", "Together these used 3.6 vCPU-minutes."]}}